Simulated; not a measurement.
{"formula": "CrSnF4", "space_group": "C2/c", "property": "electronic permittivity and Born charges", "method": {"name": "HSE06 perturbation theory, with the ions held, on the structure from r²SCAN+U (U = 1 eV on Cr), in its magnetic order", "program": "dft", "known_error": "In our tests of HSE06 on 15 magnetic insulators, beside four in which it gave no value or didn't finish, the electronic permittivity was typically 6% from the measured one, and no crystal's mean error was much over 10%, except in two compounds of Eu, whose values were 20 and 51% too high."}, "notes": ["The indices and the reflectance, at normal incidence, hold well below the gap and above the vibrations, and the polarisability is by Clausius and Mossotti's relation. A single permittivity is a mean over directions, and the single index and the reflectance follow from the mean electronic permittivity. The principal indices are listed lowest first, and the birefringence is their spread.", "Tensors have x along a and y in the plane of a and b, and a Born tensor is that of the atom at its site's listed position, with a row for each direction of the field. An element's sites are numbered in the structure's order.", "The values leave out spin–orbit coupling.", "The remaining notes are on the crystal's structure and ground state.", "In our tests on five chlorides and bromides, the gap in r²SCAN with a U was up to 1.5 eV too narrow. We have tested no fluoride, whose gap may be several eV too narrow.", "r²SCAN+U can choose the wrong magnetic order, or give one to a crystal that really has none."], "caution": "Some of these results are doubtful; see the notes after them.", "structure": {"cell": {"a": 7.226, "b": 11.139, "c": 5.524, "beta": 127.89}, "sites": [["Cr", "4e", 0, 0.1029, 0.25], ["Sn", "4e", 0, 0.6322, 0.25], ["F", "8f", 0.157, 0.225, 0.1655], ["F", "8f", 0.2161, 0.0164, 0.7675]], "relaxed_in": "r²SCAN+U (U = 1 eV on Cr)", "starting_structure": "a calculated one from the Alexandria database"}, "values": {"electronic_permittivity": 3.01, "refractive_index": 1.74, "principal_refractive_indices": [1.717, 1.733, 1.756], "birefringence": 0.039, "reflectance_below_the_gap": 0.072, "electronic_polarisability_Å3_per_formula_unit": 8.41, "electronic_permittivity_tensor": [[3.01, 0, 0.07], [0, 3.0, 0], [0.07, 0, 3.02]], "born_charges_e": [{"site": "Cr", "mean": 2.32, "tensor": [[2.81, 0, -0.19], [0, 2.24, 0], [-0.2, 0, 1.9]]}, {"site": "Sn", "mean": 3.38, "tensor": [[3.29, 0, 0.46], [0, 3.37, 0], [0.48, 0, 3.47]]}, {"site": "F1", "mean": -1.43, "tensor": [[-1.66, -0.02, 0], [0, -1.48, 0.7], [0.05, 0.7, -1.14]]}, {"site": "F2", "mean": -1.42, "tensor": [[-1.39, -0.06, -0.14], [-0.03, -1.33, -0.4], [-0.19, -0.43, -1.54]]}]}, "ground_state": {"method": "r²SCAN+U", "program": "dft", "energy_above_hull_meV_per_atom": 159, "magnetic_order": "ferromagnetic"}, "notes_on_the_results": {"notes": ["The structure's stability wasn't tested in HSE06. In r²SCAN+U a vibration at Γ is imaginary, at 81i cm⁻¹.", "The remaining notes are on the crystal's structure and ground state.", "Another structure of this formula, one from Alexandria in space group C2/c too but with its atoms arranged differently, lies 76 meV per atom below the crystal."]}, "run_times": {"this_property": ["HSE06 single point (12 atoms, 36 k-points, spin-polarised): 80 s on 16 vCPUs (Intel Xeon).", "HSE06 DFPT permittivity and Born charges with their ground state (12 atoms, 36 k-points, further k-points of its own for the field's response, spin-polarised): 3.1 min on 32 vCPUs (Intel Xeon).", "Together these used 2.0 vCPU-hours."]}}